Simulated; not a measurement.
{"formula": "Ba3Zr2Se7", "space_group": "I4/mmm", "property": "surface energy and band edges", "of": {"face": "(0 0 1)", "termination": "Se, with Ba at 0.53 Å beneath it as cut"}, "method": {"name": "r²SCAN+rVV10 on a slab, with HSE06 for the band edges that are marked so", "program": "dft", "known_error": "In our tests on ten faces, ionisation energies were on average 0.4 eV off in HSE06 and 0.8 in r²SCAN, and up to 1.1 and 1.7 too low (MgO), and seven faces' affinities 0.3 and 0.4 eV off on average, and up to 0.9 and 1.2; the surface energy is untested."}, "notes": ["The band edges are the crystal's own, and leave out the face's states in the gap.", "The cut breaks 7.4 Ba–Se (3.20 Å) bonds per nm², for the two new faces together.", "The slab is bare and stoichiometric. A learned potential (PET-OMat) chose its cut and starting positions, from which r²SCAN+rVV10 relaxed it, with its middle held. A reconstruction may have been missed."], "caution": "The crystal's structure or ground state is in some doubt; see the notes after the results.", "values": {"surface_energy_J_per_m2": 0.42, "ionisation_energy_eV": 4.29, "electron_affinity_eV": 3.89, "ionisation_energy_hse06_eV": 4.49, "electron_affinity_hse06_eV": 3.75, "gap_at_face_eV": 0.24, "empty_surface_states_below_conduction_bottom_eV": 0.17, "tensile_surface_stress_averaged_over_directions_N_per_m": 0.5, "outer_atoms_move_out_from_slab_middle_A": {"Se": 0.02}}, "structure": {"cell": {"a": 5.209, "c": 26.641}, "sites": [["Ba", "2a", 0, 0, 0], ["Ba", "4e", 0, 0, 0.18], ["Zr", "4e", 0, 0, 0.3987], ["Se", "2b", 0, 0, 0.5], ["Se", "4e", 0, 0, 0.3], ["Se", "8g", 0, 0.5, 0.096]], "relaxed_in": "r²SCAN+rVV10", "starting_structure": "a calculated one from the Alexandria database", "slab": {"atoms": 24, "thickness_A": 26.6, "surface_cell": {"a": 5.21, "b": 5.21, "gamma": 90.0}}}, "ground_state": {"method": "r²SCAN+rVV10", "program": "dft", "energy_above_hull_meV_per_atom": 55, "magnetic_order": "none"}, "notes_on_the_results": {"notes": ["The remaining notes are on the crystal's structure and ground state.", "In r²SCAN+rVV10, a gap as narrow as this crystal's is often half the real one, or less."]}, "run_times": {"this_property": ["The learned potential PET-OMat, first guess at the structure, which DFT may not use (12 atoms): 7 s on 4 vCPUs (AMD EPYC).", "The learned potential PET-OMat, screening and relaxations of candidate slabs, 3 runs (at most 128 atoms): from 83 s (1 face) to 7.3 min (14 faces) on 16 vCPUs, summing to 11 min.", "r²SCAN+rVV10 relaxation in a fixed cell, 6 runs (cell with vacuum): from 8 s (12 atoms, 25 k-points, 5 steps) to 13 min (120 atoms, 6 k-points, 11 steps) on 16 vCPUs (Intel Xeon), summing to 21 min.", "r²SCAN+rVV10 single point, 4 runs (12 atoms): from 12 s (16 k-points, cell with vacuum) to 37 s (96 k-points) on 4 vCPUs (Intel Xeon), summing to 93 s.", "r²SCAN+rVV10 single point, 14 runs: from 15 s (24 atoms, 36 k-points, cell with vacuum) to 21 min (120 atoms, 24 k-points, cell with vacuum) on 16 vCPUs (Intel Xeon), summing to 48 min.", "r²SCAN+rVV10 single point with band energies, 3 runs (cell with vacuum): from 35 s (24 atoms, 36 k-points, bands at 17 k-points) to 18 min (120 atoms, 6 k-points, bands at 14 k-points) on 16 vCPUs (Intel Xeon), summing to 24 min.", "r²SCAN+rVV10 single point with band energies, 2 runs (12 atoms, bands at 1 k-point): 11 s (49 k-points) and 13 s (64 k-points) on 4 vCPUs (Intel Xeon).", "HSE06 single point with band energies (12 atoms, 49 k-points, bands at 3 k-points): 33 s on 16 vCPUs (Intel Xeon).", "HSE06 single point, 2 runs (cell with vacuum): 16 s (12 atoms, 16 k-points) and 4.4 min (48 atoms, 4 k-points) on 16 vCPUs (Intel Xeon).", "Together these used 29 vCPU-hours.", "These runs were for 4 cuts of its faces together."]}}